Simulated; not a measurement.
{"property": "hyperfine couplings of a paramagnetic defect, as ESR and ENDOR would see them", "host": "wurtzite ZnO", "formula": "ZnO", "defect": "Ag on a site of Zn next to a vacancy of Zn", "symbol": "Ag_Zn–v_Zn", "charge": 1, "spin_S": "1", "method": "Every coupling is calculated by DFT, and not measured, in the plane-wave PAW program VASP 6.6.1 (a patched build), with the tensors as in Szász, Hornos, Marsman and Gali (Phys. Rev. B 88, 075202). Each is under its method's name: the screened hybrid HSE06; DD-PBE0, an unscreened hybrid with a share of 1/ε∞ = 0.229 of exact exchange (with ε∞ from r²SCAN in our DFT code); the meta-GGA r²SCAN; or the GGA PBEsol. With less exact exchange a trapped carrier tends to spread further. The cell has 140 sites, on r²SCAN's lattice from our DFT code, with the Γ point alone, a cutoff of 400 eV and the PAW files Ag_sv_GW, O and Zn_GW. The starting structure and the spin came from an earlier search over sites, shapes and spins, in r²SCAN and HSE06 in our DFT code. HSE06 relaxed it at that spin, aiming at forces under 0.05 eV/Å. Each method was then made self-consistent at that one structure and spin, from HSE06's orbitals. To show the one k-point's error, which is probably smaller in the hybrids, PBEsol was also run on a 2×2×2 Monkhorst–Pack mesh. The contact term includes VASP's perturbative term for the core's polarisation at Ag and O, which VASP finds with a GGA's potential in every method. It leaves out the frozen core's polarisation at Zn. No zero-field splitting is given, since this method can't give one for spins on heavier atoms or on separate anions. The calculation is scalar-relativistic, with no spin–orbit coupling, and so has no g shift and no orbital term. It has no vibrations either. Nuclear spins, moments and abundances are from EasySpin's table, after Stone (IAEA INDC(NDS)-0658 and 0650). For Zn the quadrupole moment is from Stone's later table (INDC(NDS)-0833).", "lab_check": "For transition-metal guests' own nuclei, the method missed its check against 28 measured couplings: HSE06's median error in a coupling's size was 39%, with 8 within 30%. DD-PBE0's was 39%, r²SCAN's 51% and PBEsol's 48%. Even the 16 d³ and d⁵ ions of V to Fe, which have little orbital moment, were all too small in size in HSE06, by 30 to 57%. The 5 d⁷ and d⁸ ions of Co, Ni and Cu, whose orbital term is left out, were all too large, by 15 to 216%. For nuclei other than transition-metal guests' own, the method passed its check against 73 measured couplings of 45 centres: HSE06's median error in a coupling's size was 7%, with 65 within 30%. DD-PBE0's was 7%, r²SCAN's 10% and PBEsol's 19%. HSE06's median error in 16 measured quadrupole couplings' sizes was 8%, and 58 of 71 centres had the point group of their source's model. Signs weren't checked, and many of the measured values were read from abstracts or from others' tables. Another 8 measured centres have no finished calculation.", "known_error": "In tests in HSE06 on a few centres, the largest coupling of the atom with the most spin changed by up to 7% in a cell twice as large (5 centres, in SiC, AlN, Si₃N₄ and HfO₂), by up to 3% with a higher cutoff and finer grids (9 centres), and by under 1% when relaxed further (10). In the first two of those tests, weaker couplings changed by up to 11% and 6%. All of those were at the Γ point. For five more centres in smaller cells of InGaZnO₄, In₂O₃ and ZnO, three of them at a mean-value point, the higher cutoff and finer grids changed none by over 4%. In narrower gaps the spin reaches further, and the errors are larger: for Se⁺ in Si, in PBEsol, 512 sites on a mesh changed the nearest Si's coupling by about 20%, and a weaker one by over a factor of two. Each PAW file was tested on a few small radicals or free ions, against all-electron X2C in PySCF in the same functional, with the coupling's operator by our own code. Each isotope below has VASP's error in a for the worst test with s-like spin, and for the worst with pure p or d spin, whose a comes from polarisation alone, where there was such a test. Those errors are percentages of the all-electron HSE06 value, and a positive one lies on the side away from zero. With p or d spin, much of r²SCAN's and PBEsol's difference from HSE06 in a is this error in the core's treatment, so b and the atoms' spins compare the functionals more fairly. The field gradients weren't tested in that way. Quadrupole couplings of B, Zn, Ga, Ge and In may be somewhat off. Searching 61 defects again, with three times the random moves, found a lower state at 7 of their 183 stable charges (4%).", "definitions": "Couplings are for H = S·A·I, with the state's whole spin S, and include the sign of the isotope's magnetic moment. The isotropic part a is the contact term. The axial part b is half of the dipolar principal value of largest size, so an axial tensor has a + 2b along its axis and a − b across it. At g = 2, 28.0 MHz splits a line by 1 mT. Vzz is the electric field gradient's principal value of largest size, and η is |Vxx − Vyy|/|Vzz|. In the methods other than HSE06, b and Vzz are from the principal values whose axes lie nearest to HSE06's. An atom's spin is the net spin, in electrons, of all the space that is nearer to it than to any other atom, so a vacancy's is shared among its neighbours. The parts by angular momentum are those within its PAW sphere, which misses much of a diffuse orbital and can take in some of a neighbour's. Places are in Å from the defect's middle. They and the axes are in the Cartesian frame of the primitive cell below. A small v is a vacancy.", "notes": ["Another state, with S = 2, was relaxed too, and in HSE06 lies 0.06 eV above this one, which is too close to tell which is the ground state.", "In PBEsol on the mesh a level is partly filled, or a filled one lies above an empty one, so there the state isn't a gapped ground state at this spin."], "structure_in_HSE06": {"in_words": "One Ag lies 0.56 Å from a 4-fold site of Zn, with 4 O at 1.89 to 2.25 Å. A 4-fold site of Zn is empty, 2.66 Å from the Ag.", "atoms_as_element_x_y_z_spin": ["Ag 0.01 -0.73 -1.11 0.01", "O -0.01 -1.67 0.54 -0.01", "O 1.58 1.63 0.41 0.06", "O -0.01 0.85 -2.30 0.00", "O -1.83 1.77 0.34 0.85", "O -0.02 0.72 3.33 0.87", "O -1.61 -1.98 -2.04 0.16", "O 1.62 -2.00 -2.06 -0.16"]}, "spin_on_all_atoms_by_element": {"HSE06": {"Ag": 0.01, "O": 1.96, "Zn": 0.03}, "DD-PBE0": {"Ag": 0.01, "O": 1.96, "Zn": 0.04}, "r²SCAN": {"Ag": 0.0, "O": 1.83, "Zn": 0.17}, "PBEsol": {"Ag": 0.0, "O": 1.72, "Zn": 0.28}, "PBEsol on the mesh": {"Ag": 0.01, "O": 1.73, "Zn": 0.27}}, "isotopes": {"¹⁰⁷Ag": {"I": "1/2", "γ/2π_MHz/T": -1.731, "natural_abundance_percent": 51.839, "tests_on_radicals": {"with pure d spin": {"all_electron_a_in_HSE06_MHz": 108, "VASP's_error_percent": {"HSE06": 2}}, "with s-like spin": {"all_electron_a_in_HSE06_MHz": -1759, "VASP's_error_percent": {"HSE06": 1, "r²SCAN": 1, "PBEsol": 0}}, "VASP's_error_in_b_in_HSE06_percent": 1}}, "¹⁷O": {"I": "5/2", "γ/2π_MHz/T": -5.774, "Q_barn": -0.0256, "natural_abundance_percent": 0.038, "tests_on_radicals": {"with s-like spin": {"all_electron_a_in_HSE06_MHz": -275, "VASP's_error_percent": {"HSE06": 3, "r²SCAN": 15, "PBEsol": 6}}, "with pure p spin": {"all_electron_a_in_HSE06_MHz": -58.8, "VASP's_error_percent": {"HSE06": 5, "r²SCAN": 69, "PBEsol": 19}}, "VASP's_error_in_b_in_HSE06_percent": 2}}, "⁶⁷Zn": {"I": "5/2", "γ/2π_MHz/T": 2.669, "Q_barn": 0.122, "natural_abundance_percent": 4.1, "tests_on_radicals": {"with s-like spin": {"all_electron_a_in_HSE06_MHz": 577, "VASP's_error_percent": {"HSE06": -2, "r²SCAN": -1, "PBEsol": 0}}, "VASP's_error_in_b_in_HSE06_percent": 3}}}, "about_the_shells": "No symmetry was imposed on the runs. The approximate point group has those of the crystal's operations that keep the nearby atoms within 0.07 Å (0.2 Å in a flexible network, if its bonds match), and the main spins and their couplings within 15%, in HSE06 or on a mesh if one was run. Spins and tensors are averaged over it, since the supercell and its k-point often have less symmetry than the defect. Where they split like nuclei by more than that, the group found is too low. A shell is the nuclei of one element that lie about as far from the defect's middle and whose principal values match within about 5% of the largest, by symmetry or by chance. Its values are their mean, and its place, neighbours and axis are those of one of them. Only the defect's own atoms, those with the most spin and the most strongly coupled are given, and none that lies nearly as close to the defect's image in the next cell. The values are for one frozen structure, whose spin can be gathered on fewer atoms than ESR finds. A real centre that hops or tunnels between like distortions shows their average, and one on another of the host's sites may differ.", "approximate_point_group": "C1", "shells": [{"nucleus": "¹⁰⁷Ag", "count": 1, "role": "the defect's own", "place_Å": "0.01 -0.73 -1.11", "from_the_nearest_atom_with_the_most_spin_Å": 4.67, "neighbours": "4 O at 1.89 to 2.25 Å", "spin_on_each_atom": {"HSE06": 0.006, "DD-PBE0": 0.006, "r²SCAN": 0.0, "PBEsol": -0.002, "PBEsol on the mesh": 0.008}, "spin_in_its_sphere_in_HSE06": {"d": 0.01}, "isotropic_a_MHz": {"HSE06": 2.69, "DD-PBE0": 2.32, "r²SCAN": 1.61, "PBEsol": 4.8, "PBEsol on the mesh": 2.21}, "core's_part_of_a_in_HSE06_MHz": 0.2, "axial_b_MHz": {"HSE06": -7.01, "DD-PBE0": -6.56, "r²SCAN": 0.56, "PBEsol": 0.09, "PBEsol on the mesh": 0.33}, "principal_values_in_HSE06_MHz": [16.2, -11.3, 3.2]}, {"nucleus": "¹⁷O", "count": 1, "role": "the one with the most spin in HSE06", "place_Å": "-0.02 0.72 3.33", "neighbours": "3 Zn at 2.01 Å", "spin_on_each_atom": {"HSE06": 0.867, "DD-PBE0": 0.855, "r²SCAN": 0.594, "PBEsol": 0.403, "PBEsol on the mesh": 0.442}, "spin_in_its_sphere_in_HSE06": {"s": 0.013, "p": 0.689}, "isotropic_a_MHz": {"HSE06": -27.0, "DD-PBE0": -25.9, "r²SCAN": -36.5, "PBEsol": -8.26, "PBEsol on the mesh": -8.93}, "core's_part_of_a_in_HSE06_MHz": 54.7, "axial_b_MHz": {"HSE06": -63.4, "DD-PBE0": -62.6, "r²SCAN": -43.0, "PBEsol": -25.2, "PBEsol on the mesh": -28.3}, "principal_values_in_HSE06_MHz": [-154, 36.5, 36.2], "axis_of_b_in_HSE06": "-0.03 -0.02 1.00", "quadrupole_coupling_eQVzz/h_MHz": {"HSE06": -13.5, "DD-PBE0": -13.2, "r²SCAN": -7.31, "PBEsol": -2.59, "PBEsol on the mesh": -2.93}, "η_in_HSE06": 0.02}, {"nucleus": "¹⁷O", "count": 1, "place_Å": "-1.83 1.77 0.34", "from_the_nearest_atom_with_the_most_spin_Å": 3.65, "neighbours": "3 Zn at 2.02 to 2.03 Å", "spin_on_each_atom": {"HSE06": 0.845, "DD-PBE0": 0.829, "r²SCAN": 0.521, "PBEsol": 0.383, "PBEsol on the mesh": 0.411}, "spin_in_its_sphere_in_HSE06": {"s": 0.013, "p": 0.673}, "isotropic_a_MHz": {"HSE06": -25.8, "DD-PBE0": -24.5, "r²SCAN": -31.4, "PBEsol": -7.76, "PBEsol on the mesh": -8.38}, "core's_part_of_a_in_HSE06_MHz": 53.4, "axial_b_MHz": {"HSE06": -61.9, "DD-PBE0": -60.9, "r²SCAN": -37.7, "PBEsol": -24.8, "PBEsol on the mesh": -27.1}, "principal_values_in_HSE06_MHz": [-149, 36.3, 35.9], "axis_of_b_in_HSE06": "0.85 -0.42 0.31", "quadrupole_coupling_eQVzz/h_MHz": {"HSE06": -13.1, "DD-PBE0": -12.8, "r²SCAN": -5.83, "PBEsol": -2.06, "PBEsol on the mesh": -2.64}, "η_in_HSE06": 0.02}, {"nucleus": "¹⁷O", "count": 1, "place_Å": "-1.61 -1.98 -2.04", "from_the_nearest_atom_with_the_most_spin_Å": 6.22, "neighbours": "3 Zn at 1.96 to 2.00 Å and 1 Ag at 2.25 Å", "spin_on_each_atom": {"HSE06": 0.162, "DD-PBE0": 0.151, "r²SCAN": -0.009, "PBEsol": 0.003, "PBEsol on the mesh": 0.002}, "spin_in_its_sphere_in_HSE06": {"s": 0.006, "p": 0.142}, "isotropic_a_MHz": {"HSE06": -19.2, "DD-PBE0": -17.4, "r²SCAN": 1.55, "PBEsol": 0.64, "PBEsol on the mesh": 0.41}, "core's_part_of_a_in_HSE06_MHz": 11.5, "axial_b_MHz": {"HSE06": -13.3, "DD-PBE0": -12.4, "r²SCAN": 1.18, "PBEsol": 0.85, "PBEsol on the mesh": 0.48}, "principal_values_in_HSE06_MHz": [-45.8, -6.1, -5.76], "axis_of_b_in_HSE06": "0.74 0.53 0.42", "quadrupole_coupling_eQVzz/h_MHz": {"HSE06": -4.4, "DD-PBE0": -4.31, "r²SCAN": -3.37, "PBEsol": -3.08, "PBEsol on the mesh": -3.08}, "η_in_HSE06": 0.03}, {"nucleus": "¹⁷O", "count": 1, "place_Å": "1.62 -2.00 -2.06", "from_the_nearest_atom_with_the_most_spin_Å": 6.25, "neighbours": "3 Zn at 1.97 to 1.99 Å and 1 Ag at 2.25 Å", "spin_on_each_atom": {"HSE06": -0.16, "DD-PBE0": -0.149, "r²SCAN": 0.015, "PBEsol": 0.011, "PBEsol on the mesh": 0.008}, "spin_in_its_sphere_in_HSE06": {"s": -0.006, "p": -0.141}, "isotropic_a_MHz": {"HSE06": 18.2, "DD-PBE0": 16.5, "r²SCAN": -1.67, "PBEsol": -0.1, "PBEsol on the mesh": -0.2}, "core's_part_of_a_in_HSE06_MHz": -11.4, "axial_b_MHz": {"HSE06": 13.1, "DD-PBE0": 12.3, "r²SCAN": -1.2, "PBEsol": -0.58, "PBEsol on the mesh": -0.34}, "principal_values_in_HSE06_MHz": [44.5, 5.32, 4.89], "axis_of_b_in_HSE06": "0.74 -0.52 -0.41", "quadrupole_coupling_eQVzz/h_MHz": {"HSE06": -3.97, "DD-PBE0": -3.89, "r²SCAN": -3.1, "PBEsol": -2.87, "PBEsol on the mesh": -2.83}, "η_in_HSE06": 0.06}, {"nucleus": "¹⁷O", "count": 1, "place_Å": "1.58 1.63 0.41", "from_the_nearest_atom_with_the_most_spin_Å": 3.45, "neighbours": "3 Zn at 1.92 to 1.93 Å", "spin_on_each_atom": {"HSE06": 0.059, "DD-PBE0": 0.065, "r²SCAN": 0.113, "PBEsol": 0.103, "PBEsol on the mesh": 0.1}, "spin_in_its_sphere_in_HSE06": {"s": 0.002, "p": 0.054}, "isotropic_a_MHz": {"HSE06": -6.05, "DD-PBE0": -6.13, "r²SCAN": -7.3, "PBEsol": -2.31, "PBEsol on the mesh": -2.47}, "core's_part_of_a_in_HSE06_MHz": 4.38, "axial_b_MHz": {"HSE06": -3.91, "DD-PBE0": -4.38, "r²SCAN": -7.93, "PBEsol": -6.51, "PBEsol on the mesh": -5.91}, "principal_values_in_HSE06_MHz": [-13.9, -2.71, -1.58], "axis_of_b_in_HSE06": "0.91 0.32 -0.25", "quadrupole_coupling_eQVzz/h_MHz": {"HSE06": 2.12, "DD-PBE0": 2.03, "r²SCAN": 1.39, "PBEsol": 1.54, "PBEsol on the mesh": 1.8}, "η_in_HSE06": 0.46}, {"nucleus": "¹⁷O", "count": 1, "place_Å": "-0.01 -1.67 0.54", "from_the_nearest_atom_with_the_most_spin_Å": 3.67, "neighbours": "1 Ag at 1.89 Å and 2 Zn at 1.92 to 1.93 Å", "spin_on_each_atom": {"HSE06": -0.014, "DD-PBE0": -0.013, "r²SCAN": -0.001, "PBEsol": 0.013, "PBEsol on the mesh": 0.027}, "spin_in_its_sphere_in_HSE06": {"p": -0.011}, "isotropic_a_MHz": {"HSE06": 0.44, "DD-PBE0": 0.42, "r²SCAN": 0.2, "PBEsol": -0.19, "PBEsol on the mesh": -0.48}, "core's_part_of_a_in_HSE06_MHz": -0.89, "axial_b_MHz": {"HSE06": 6.5, "DD-PBE0": 6.18, "r²SCAN": -0.95, "PBEsol": -0.28, "PBEsol on the mesh": 0.64}, "principal_values_in_HSE06_MHz": [13.4, -10.7, -1.4], "axis_of_b_in_HSE06": "-0.64 0.12 0.76", "quadrupole_coupling_eQVzz/h_MHz": {"HSE06": -10.1, "DD-PBE0": -10.1, "r²SCAN": -9.35, "PBEsol": -8.36, "PBEsol on the mesh": -8.15}, "η_in_HSE06": 0.6}, {"nucleus": "⁶⁷Zn", "count": 1, "place_Å": "-3.33 0.67 1.13", "from_the_nearest_atom_with_the_most_spin_Å": 3.97, "neighbours": "4 O at 1.94 to 2.02 Å", "spin_on_each_atom": {"HSE06": 0.007, "DD-PBE0": 0.008, "r²SCAN": 0.013, "PBEsol": 0.017, "PBEsol on the mesh": 0.017}, "spin_in_its_sphere_in_HSE06": {"s": -0.005, "p": -0.005, "d": 0.018}, "isotropic_a_MHz": {"HSE06": -10.5, "DD-PBE0": -10.6, "r²SCAN": -10.5, "PBEsol": -7.6, "PBEsol on the mesh": -7.53}, "axial_b_MHz": {"HSE06": -1.02, "DD-PBE0": -1.07, "r²SCAN": -1.26, "PBEsol": -1.14, "PBEsol on the mesh": -1.02}, "principal_values_in_HSE06_MHz": [-12.5, -9.78, -9.21], "axis_of_b_in_HSE06": "-0.01 0.58 0.81", "quadrupole_coupling_eQVzz/h_MHz": {"HSE06": 15.1, "DD-PBE0": 15.0, "r²SCAN": 11.4, "PBEsol": 10.2, "PBEsol on the mesh": 9.89}, "η_in_HSE06": 0.3}], "agreement_between_methods": {"about": "Each is against HSE06. The overlap is 1 − Σ|s − s′|/Σ(|s| + |s′|) over all atoms, and is 1 where their spins are the same. The counts and the mean are over the shells above that have a principal value of 5 MHz or more in HSE06, and the mean is of the changes' sizes, in the principal value whose axis lies nearest to that of HSE06's largest. DD-PBE0 has nearly HSE06's share of exact exchange in this host, so their agreement is little test.", "DD-PBE0": {"overlap_of_the_atoms'_spins": 0.98, "shells_with_the_same_sign_of_a": "8 of 8", "same_strongest_shell": true, "mean_change_in_the_largest_principal_value_percent": 5}, "r²SCAN": {"overlap_of_the_atoms'_spins": 0.65, "shells_with_the_same_sign_of_a": "6 of 8", "same_strongest_shell": true, "mean_change_in_the_largest_principal_value_percent": 68}, "PBEsol": {"overlap_of_the_atoms'_spins": 0.51, "shells_with_the_same_sign_of_a": "5 of 8", "same_strongest_shell": true, "mean_change_in_the_largest_principal_value_percent": 68}}, "host_crystal": {"space_group": "P6_3mc", "primitive_cell_Å": ["3.2354 0.0000 0.0000", "-1.6177 2.8020 0.0000", "0.0000 0.0000 5.2115"], "supercell_matrix": [[2, 4, -1], [1, -3, -1], [-4, -3, -1]], "nearest_image_Å": 12.4}, "run_times": ["a rough start in PBEsol or PBEsol+U, an HSE06 relaxation, and the couplings in HSE06 and then in the three other methods, and in PBEsol on a mesh, in VASP (139 atoms): 8,117 s on 32 vCPUs (AMD EPYC).", "a rough start in PBEsol or PBEsol+U and an HSE06 relaxation of the other state, in VASP (139 atoms): 3,446 s on 32 vCPUs (AMD EPYC)."]}